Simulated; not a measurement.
{"step": "Si–N + HF → Si–F + H–N", "site": "one of the stack's own Si–N bonds", "place": "1.1 Å into the amorphous Si₃N₄ from interface 2, the N face, (000-1), of Al₀.₂₅Ga₀.₇₅N under Si₃N₄", "stack": "Si₃N₄ on the polar faces of Al₀.₂₅Ga₀.₇₅N", "series": ["the reactions of one bond (at Si188–N274, one of the stack's own Si–N bonds) in a stack of Si₃N₄ on the polar faces of Al₀.₂₅Ga₀.₇₅N, by the reagent"], "model": "The clean cell has 292 atoms and is 11.5 × 11.5 Å in the plane. It repeats 12 Å of Al₀.₂₅Ga₀.₇₅N and 11 Å of amorphous Si₃N₄, with no vacuum. In the plane the Al₀.₂₅Ga₀.₇₅N has r²SCAN's lattice constant of GaN (a = 3.184 Å). About a quarter of each plane's cations are Al, at random, but its band edges are an ordered alloy's. The film is one small network of about 3.0 g/cm³, which stands in for the glass. 10% of its atoms are H, which its band edges and permittivity leave out. Interface 1 has ten Ga–N and three Al–N bonds to the film. Interface 2 has seven N–Si bonds to the film, with three threefold N atoms left unbonded to it. Both faces' bonding was chosen by counting electrons, to fill every bond and to offset the crystal's polarisation. In r²SCAN the highest filled level, which lies mostly on N in the film, is 0.5 eV over the channel's valence edge. The cell has one twofold N atom, five fourfold N atoms and one fivefold Si atom. The cell has the bonds of a model of Si₃N₄ on the polar faces of GaN. That is one of 48 networks that were annealed by switching bonds under a model of springs, with 21 H atoms on chosen sorts of site. The learned potential PET-MAD relaxed the lowest, and r²SCAN chose among eight for a low energy, a clean gap, a small field in the channel and a usual density. The cell was aged until 47 anneals and pushes with PET-MAD proposed nothing that r²SCAN put 0.01 eV lower. r²SCAN then relaxed its atoms and its period. A real interface has many local structures, and this is only one.", "method": "Plane-wave PAW DFT in our DFT code, with waves that fade out about a cutoff of 510 eV and end at 561, the one k-point (¼, ¼, ¼) and 0.01 eV of Gaussian smearing. A model of springs sketched routes for this step, with its possible partners and the sides from which they meet. PET-MAD and another learned potential followed those, and proposed 2 routes. The meta-GGA r²SCAN took a single point at each one's top, and relaxed the ends of each, with all atoms free in a fixed lattice. It ran a climbing-image nudged elastic band of five inner images on 1 of them. The screened hybrid HSE06 then relaxed that route's ends and band again. The values in the double range-separated hybrid HISS are single points on HSE06's structures. The values in r²SCAN+rVV10 and the GGA RPBE are single points on r²SCAN's structures. The periodic images of each stage's fitted dipole are removed by this study's own model of layered dielectrics. Every functional's start, top and end were solved with a search for lower electronic states. This is one step at one site of one model, and another mechanism can be lower. The energies have no vibrations, tunnelling or temperature.", "known_errors": "Against 10 measured activation energies of H₂'s reaction with dangling bonds and of the H's loss, with zero-point terms, HSE06 was 0.35 eV off on average (16% of their size). That missed our marks, but beat predicting no change between like cases. The others' mean misses were: HISS 0.36 eV (17%), r²SCAN 0.39 eV (18%). At the Si and Ge of a channel, its barriers counted from H₂ in the gas were on average 0.33 eV too low (21%), and its energies to free an H atom 0.48 eV too high (18%). Some of the measured barriers count from H₂ dissolved in the oxide, which could move that first error by 0.1 eV (6%) either way. Those are all in Si, SiGe, SiC or SiO₂, and no other material's, passivant's or step's energy was checked. In 162 cases drawn at random, a wider search from another seed found a top over 0.1 eV lower in r²SCAN for 11, by up to 1.05 eV (65% of its barrier). In 124 cases, VASP's r²SCAN barrier on the same structures differed by 0.01 eV on average (0.9%).", "notes": ["In HSE06 and r²SCAN the step between the relaxed ends differs from its name, as N9–Si221 also breaks and Si221–N274 also forms.", "In HSE06 and r²SCAN an atom over 5 Å away moves by over 0.4 Å between the ends, so the energies may include a change in the stack itself."], "conventions": "The reaction energy is the end's less the start's. Each is this route's own local minimum, with the reactants or the products side by side, and their lowest form can lie well under it. Atoms keep their numbers in the clean stack, but for added ones and the site's own H, which follow those, and z runs across the layers. Each near atom is given in one periodic image, so a bond may cross the cell's edge. An IAO charge is an atom's charge in our DFT code's intrinsic atomic orbitals.", "bonds_in_HSE06": {"broken": ["N9–Si221", "Si188–N274", "F293–H294"], "formed": ["Si188–F293", "Si221–N274", "N274–H294"]}, "barrier_eV": {"HSE06": 3.08, "HISS": 3.08, "r²SCAN": 3.13, "r²SCAN+rVV10": 3.15, "RPBE": 3.32}, "reverse_barrier_eV": {"HSE06": 3.5, "HISS": 3.86, "r²SCAN": 3.48, "r²SCAN+rVV10": 3.44, "RPBE": 2.96}, "reaction_energy_eV": {"HSE06": -0.42, "HISS": -0.78, "r²SCAN": -0.35, "r²SCAN+rVV10": -0.29, "RPBE": 0.37}, "eV over the neutral site alone and HF in the gas": {"start": {"HSE06": -0.28, "HISS": -0.33, "r²SCAN": -0.5, "r²SCAN+rVV10": -0.7, "RPBE": 0.1}, "top": {"HSE06": 2.8, "HISS": 2.74, "r²SCAN": 2.63, "r²SCAN+rVV10": 2.45, "RPBE": 3.42}, "end": {"HSE06": -0.7, "HISS": -1.12, "r²SCAN": -0.85, "r²SCAN+rVV10": -0.99, "RPBE": 0.46}}, "agreement_of_the_functionals": {"spread_of_the_barrier": "0.24 eV, or 8% of HSE06's barrier", "all_give_the_reaction_energy_one_sign": false}, "paths": {"HSE06": {"distance_along_it_angstrom": [0.0, 1.85, 3.82, 3.96, 5.62, 7.92, 10.15], "uncorrected_energy_eV": [0.0, 0.87, 1.3, 1.3, 3.08, 0.5, -0.42], "lengths_angstrom": {"N9–Si221": [1.91, 1.9, 1.9, 1.9, 1.9, 1.95, 2.73], "Si188–N274": [1.83, 1.84, 1.97, 1.95, 2.1, 3.21, 3.67], "Si188–F293": [4.47, 3.49, 1.74, 1.76, 2.04, 1.62, 1.61], "Si221–N274": [3.5, 3.51, 3.39, 3.4, 3.49, 2.71, 1.93], "N274–H294": [4.24, 3.16, 2.82, 2.79, 1.43, 1.0, 1.06], "F293–H294": [1.01, 0.97, 1.53, 1.52, 1.04, 1.78, 2.47]}}, "r²SCAN": {"distance_along_it_angstrom": [0.0, 1.49, 3.81, 5.02, 6.83, 9.86, 11.39], "uncorrected_energy_eV": [0.0, 0.72, 1.33, 1.41, 3.13, -0.02, -0.35], "lengths_angstrom": {"N9–Si221": [1.91, 1.9, 1.9, 1.9, 1.91, 1.99, 2.68], "Si188–N274": [1.83, 1.84, 1.97, 1.86, 2.09, 3.27, 3.66], "Si188–F293": [4.46, 3.75, 1.74, 2.8, 2.09, 1.6, 1.61], "Si221–N274": [3.5, 3.51, 3.39, 3.52, 3.5, 2.52, 1.95], "N274–H294": [4.23, 3.37, 2.81, 2.83, 1.43, 1.02, 1.06], "F293–H294": [1.03, 0.96, 1.52, 1.0, 1.04, 2.27, 2.47]}}}, "hydrogen's_vibrations_in_r²SCAN": {"moving_atoms_with_all_others_held": ["H294"], "harmonic_modes_per_cm": {"start": [1092, 1182, 1933], "top": [765, 1091, 1958], "end": [1132, 1238, 2517]}, "note": "The top's unstable mode needs atoms that are held here, so it isn't among these, and the top's zero-point term keeps a mode too many.", "zero_point_energy_to_add_eV": {"barrier": {"H": -0.024, "D": -0.017}, "reverse_barrier": {"H": -0.067, "D": -0.047}, "reaction_energy": {"H": 0.042, "D": 0.03}}}, "rates": {"about": "Estimates as (kT/h) exp(−barrier/kT), with any zero-point term above, and with no entropy or tunnelling. They are for atoms that already lie as at that end, so the supply of a reactant isn't in them. A barrier under 0.15 eV has none, nor has a path with no top between its ends, or an end that is held or that lies over a dip. The isotope ratio is from the harmonic partition functions of the modes above. An error of 0.1 eV is a factor of 18 at 125 °C, and of 6 at 400 °C.", "forward at 125 °C": {"log10_per_second": {"HSE06": -25.8, "HISS": -25.8, "r²SCAN": -26.4, "r²SCAN+rVV10": -26.6, "RPBE": -28.8}, "spread_in_decades": 3.0, "rate_over_that_with_D_for_every_moving_H": 1.2}, "forward at 400 °C": {"log10_per_second": {"HSE06": -9.7, "HISS": -9.7, "r²SCAN": -10.1, "r²SCAN+rVV10": -10.3, "RPBE": -11.5}, "spread_in_decades": 1.8, "rate_over_that_with_D_for_every_moving_H": 1.1}, "reverse at 125 °C": {"log10_per_second": {"HSE06": -30.5, "HISS": -35.1, "r²SCAN": -30.3, "r²SCAN+rVV10": -29.8, "RPBE": -23.7}, "spread_in_decades": 11.4, "rate_over_that_with_D_for_every_moving_H": 1.7}, "reverse at 400 °C": {"log10_per_second": {"HSE06": -12.6, "HISS": -15.3, "r²SCAN": -12.4, "r²SCAN+rVV10": -12.1, "RPBE": -8.5}, "spread_in_decades": 6.8, "rate_over_that_with_D_for_every_moving_H": 1.3}}, "electrons_in_HSE06": {"gap of Al₀.₂₅Ga₀.₇₅N, eV": 3.72, "start": {"iao_charges": {"F293": -0.55, "H294": 0.41, "Si188": 1.49, "N274": -1.07}}, "top": {"iao_charges": {"F293": -0.44, "H294": 0.38, "Si188": 1.53, "N274": -1.06}}, "end": {"iao_charges": {"F293": -0.53, "H294": 0.32, "Si188": 1.62, "N274": -0.93}}}, "ends_in_HSE06": {"start": [{"atom": "F293", "bonds_angstrom": {"H294": 1.008}}, {"atom": "H294", "bonds_angstrom": {"F293": 1.008}}, {"atom": "Si188", "bonds_angstrom": {"N249": 1.699, "N4": 1.73, "N259": 1.759, "N274": 1.829}, "bond_angles_degrees": [102.7, 105.3, 105.6, 109.5, 110.4, 122.9]}, {"atom": "N274", "bonds_angstrom": {"Si187": 1.733, "Si192": 1.743, "Si188": 1.829}, "bond_angles_degrees": [104.7, 124.1, 126.8]}], "end": [{"atom": "F293", "bonds_angstrom": {"Si188": 1.608}}, {"atom": "H294", "bonds_angstrom": {"N274": 1.057}}, {"atom": "Si188", "bonds_angstrom": {"F293": 1.608, "N259": 1.671, "N249": 1.679, "N4": 1.692}, "bond_angles_degrees": [100.0, 102.9, 103.7, 112.9, 116.3, 117.8]}, {"atom": "N274", "bonds_angstrom": {"H294": 1.057, "Si192": 1.773, "Si187": 1.797, "Si221": 1.933}, "bond_angles_degrees": [91.9, 92.8, 111.1, 114.0, 117.6, 125.5]}]}, "near_atoms_in_HSE06_angstrom": {"start": {"H294": [0.87, 2.56, 1.08], "F293": [1.13, 3.23, 0.38], "N274": [-0.49, -1.34, 0.12], "N254": [-1.38, 1.19, -0.09], "Si188": [1.27, -1.23, 0.62], "Si192": [-1.79, -0.29, 0.62], "Si187": [-1.03, -2.04, -1.37], "N258": [-0.87, -0.61, -2.45], "N259": [2.35, 0.01, 0.01], "N2": [-1.7, -0.32, 2.35], "Ga18": [0.12, 0.24, 2.97], "N4": [1.37, -1.13, 2.35], "N288": [0.37, 2.2, -2.2], "Si195": [2.72, -0.27, -1.65], "N249": [1.91, -2.7, 0.07], "N5": [0.64, 1.97, 2.45], "N244": [-3.52, -0.61, 0.12], "Si220": [1.61, -2.91, -1.61], "N292": [-0.03, -3.32, -1.91], "N251": [-2.65, -2.71, -1.27], "H168": [3.42, 2.5, 0.12], "Al16": [-2.05, -2.17, 2.87], "Ga17": [0.91, -2.96, 2.95], "N1": [-0.82, -3.43, 2.48], "Ga21": [-0.69, 3.21, 2.92], "Ga20": [3.23, -0.66, 2.91], "Al23": [2.33, 2.42, 3.0], "Si221": [-3.83, -2.39, 0.1], "N9": [-3.74, -2.65, 1.99], "H172": [-2.11, -4.41, -1.32], "H164": [-0.24, 5.0, 1.36], "H163": [2.77, 4.2, 1.44], "N11": [2.8, 4.19, 2.47]}, "top, those over 0.1 Å from the start": {"H294": [0.0, 0.0, 0.0], "F293": [0.71, 0.66, 0.37], "N254": [-1.58, 1.16, -0.13], "Si188": [1.45, -1.21, 0.68], "Si192": [-1.92, -0.32, 0.63], "N259": [2.79, -0.3, 0.07], "Si195": [2.82, -0.35, -1.63], "N249": [1.83, -2.76, 0.1], "N5": [0.64, 1.98, 2.66], "H168": [3.28, 2.39, 0.13]}, "end, those over 0.1 Å from the start": {"H294": [-1.28, -2.65, 0.85], "F293": [0.23, -0.79, 0.22], "N274": [-1.82, -2.07, 0.15], "N254": [-1.5, 1.05, -0.08], "Si188": [1.69, -1.18, 0.77], "Si192": [-2.1, -0.4, 0.65], "Si187": [-1.29, -2.15, -1.57], "N258": [-0.81, -0.65, -2.34], "N259": [2.6, 0.01, 0.04], "N4": [1.51, -1.1, 2.46], "N244": [-3.77, -0.58, 0.04], "N251": [-2.88, -2.63, -1.86], "H168": [3.29, 2.58, 0.17], "Al16": [-2.1, -2.15, 3.01], "Ga20": [3.34, -0.59, 3.03], "Si221": [-3.68, -2.32, -0.32], "N9": [-3.78, -2.61, 2.39], "H172": [-2.19, -4.38, -1.47]}}, "run_times": ["r²SCAN relaxation in our DFT code (292 atoms): 58 s on 16 vCPUs (AMD EPYC).", "r²SCAN single point with a search for lower states in our DFT code (292 atoms): 137 s on 16 vCPUs (AMD EPYC).", "sketches of the reaction's routes from a model of springs: 4 s on 2 vCPUs (AMD EPYC).", "searches for saddles and their ends with a learned potential, and not DFT (294 atoms): 21 s on one shared H100.", "r²SCAN single point in our DFT code, 2 runs (294 atoms): 40 to 58 s each on 16 vCPUs (AMD EPYC).", "r²SCAN relaxation of a reaction's end in our DFT code, 2 runs (294 atoms): 70 to 235 s each on 16 vCPUs (AMD EPYC, AMD EPYC 9755).", "search of the reaction's routes with the learned potential PET-MAD (294 atoms): 1,333 s on 16 vCPUs (AMD EPYC).", "r²SCAN relaxation of a reaction's end in our DFT code, 2 runs (294 atoms): 10 to 12 s each on one H100.", "r²SCAN elastic band in our DFT code (294 atoms): 55 s on one H100.", "r²SCAN single point with a search for lower states in our DFT code, 3 runs (294 atoms): 12 s each on one H100.", "HSE06 relaxation in our DFT code (292 atoms): 342 s on 16 vCPUs (AMD EPYC).", "HSE06 single point with a search for lower states in our DFT code (292 atoms): 37 s on one H200.", "HSE06 relaxation of a reaction's end in our DFT code, 2 runs (294 atoms): 16 to 17 s each on one H100.", "HSE06 elastic band in our DFT code (294 atoms): 126 s on one H100.", "HSE06 single point with a search for lower states in our DFT code, 3 runs (294 atoms): 36 to 39 s each on one H100.", "HISS single point with a search for lower states in our DFT code, 3 runs (294 atoms): 50 to 53 s each on one H100.", "HISS single point with a search for lower states in our DFT code (292 atoms): 59 s on one H200.", "RPBE single point with a search for lower states in our DFT code, 3 runs (294 atoms): 11 to 12 s each on one H100.", "RPBE single point with a search for lower states in our DFT code (292 atoms): 109 s on 16 vCPUs (AMD EPYC).", "r²SCAN+rVV10 single point with a search for lower states in our DFT code, 3 runs (294 atoms): 12 to 13 s each on one H100.", "r²SCAN+rVV10 single point with a search for lower states in our DFT code (292 atoms): 242 s on 16 vCPUs (Intel Xeon).", "r²SCAN displacements of hydrogen in our DFT code, 3 runs (294 atoms): 241 to 305 s each on 16 vCPUs (AMD EPYC 9755, Intel Xeon 6975P-C)."]}